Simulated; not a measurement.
{"formula": "C22H46N6S2", "space_group": "P-1", "property": "refractive index and optical absorption", "method": {"name": "r²SCAN+rVV10 by independent particles, moved to HSE06's gap, without excitons, local fields, phonons or spin–orbit coupling", "program": "dft", "known_error": "In our tests on three crystals of molecules or rare-gas atoms the refractive index was 6 to 9% too high, partly because their relaxed cells are denser than the measured ones."}, "notes": ["Local fields, which are strong in a molecule or a molecular ion, would lower the index most along its bonds, and can halve the birefringence.", "The onsets rest on HSE06's gap, which is too narrow in such crystals, and leave out excitons, which lower a real edge and so take back much of that error, or reverse it. In our two tests, that gap lay 0.3 and 0.4 eV above the measured edge of absorption.", "Coordinates of k are in the reciprocal axes of the conventional cell.", "The remaining notes are on the crystal's structure and ground state.", "In a crystal of molecules, the gap in r²SCAN+rVV10 was typically 35 to 45% narrower than by G₀W₀ in our tests."], "structure": {"cell": {"a": 7.346, "b": 9.462, "c": 9.157, "alpha": 84.48, "beta": 76.93, "gamma": 80.67}, "sites": [["C", "2i", 0.0054, 0.2966, 0.1208], ["C", "2i", 0.1185, 0.8022, 0.9177], ["C", "2i", 0.1731, 0.3633, 0.576], ["C", "2i", 0.1876, 0.3023, 0.0036], ["C", "2i", 0.1773, 0.2047, 0.6277], ["C", "2i", 0.2002, 0.1098, 0.4982], ["C", "2i", 0.3034, 0.7998, 0.8032], ["C", "2i", 0.3127, 0.398, 0.045], ["C", "2i", 0.3432, 0.5465, 0.4343], ["C", "2i", 0.4257, 0.0656, 0.2575], ["C", "2i", 0.4651, 0.4081, 0.6307], ["H", "2i", 0.0401, 0.2591, 0.2299], ["H", "2i", 0.073, 0.5947, 0.8659], ["H", "2i", 0.0425, 0.9117, 0.9216], ["H", "2i", 0.0439, 0.1896, 0.7049], ["H", "2i", 0.0765, 0.1347, 0.4468], ["H", "2i", 0.0917, 0.387, 0.4878], ["H", "2i", 0.0988, 0.4316, 0.6689], ["H", "2i", 0.1532, 0.3405, 0.8949], ["H", "2i", 0.1474, 0.7707, 0.0296], ["H", "2i", 0.2076, -0.0034, 0.5373], ["H", "2i", 0.2467, 0.5105, 0.046], ["H", "2i", 0.2645, 0.1934, -0.0103], ["H", "2i", 0.2577, 0.6274, 0.5113], ["H", "2i", 0.2696, 0.5438, 0.3434], ["H", "2i", 0.2743, 0.8276, 0.6907], ["H", "2i", 0.2887, 0.1692, 0.6902], ["H", "2i", 0.3383, 0.3659, 0.1574], ["H", "2i", 0.3818, 0.6905, 0.8007], ["H", "2i", 0.3874, 0.934, 0.9422], ["H", "2i", 0.3839, 0.484, 0.7145], ["H", "2i", 0.4273, 0.2198, 0.4006], ["H", "2i", 0.4497, 0.3918, 0.9668], ["H", "2i", 0.4853, 0.3021, 0.6883], ["N", "2i", 0.3608, 0.4044, 0.5128], ["N", "2i", 0.3701, 0.1316, 0.3868], ["N", "2i", 0.4155, 0.9009, 0.8355], ["S", "2i", 0.3043, 0.943, 0.2133]], "relaxed_in": "r²SCAN+rVV10", "starting_structure": "a measured one from the Crystallography Open Database"}, "values": {"refractive_index_at_long_wavelengths": 1.67, "electronic_permittivity": 2.79, "refractive_index_at_589_nm": 1.7, "refractive_index_at_589_nm_by_polarisation": {"at 54° from b": 1.62, "at 47° from c": 1.71, "at 36° from b": 1.75}, "birefringence_at_long_wavelengths": 0.115, "birefringence_at_589_nm": 0.128, "abbe_number": 40, "onset_of_direct_absorption_at_1_per_μm_eV": 5.23, "onset_above_band_gap_eV": 0.04, "onset_of_direct_absorption_at_10_per_μm_eV": 5.42, "direct_absorption_at_589_nm_per_μm": 0, "efficiency_of_an_ideal_solar_cell_0.5_μm_thick_by_direct_absorption_percent": 0.0}, "ground_state": {"method": "r²SCAN+rVV10", "program": "dft", "energy_above_hull_meV_per_atom": 94, "magnetic_order": "none"}, "notes_on_the_results": {"notes": ["Every transition is moved up by 0.89 eV, which makes the least direct gap 5.20 eV, as in HSE06. The band gap in HSE06 is 5.18 eV, and without phonons nothing is absorbed between the two.", "The transition across r²SCAN+rVV10's least direct gap, at the zone-boundary point k = (0.5, 0.5, 0), is forbidden or nearly so: its Kane energy 2|p|²/m is under 0.01 eV. The first transition at that point whose mean Kane energy is 1 eV or more lies 0.33 eV higher.", "Some polarisation reaches 1 per μm at 5.20 eV, and at 5.83 eV all of them do, a spread of 0.62 eV. The first polarisation lies at 31° from a and the last at 52° from b, 88° apart.", "Up to 12 eV, the mean ε₂, smoothed by 0.1 eV, has peaks of 2.7 at 5.6 eV, 1.8 at 6.4 eV and 1.1 at 8.0 eV.", "The remaining notes are on the crystal's structure and ground state.", "Its volume ends 6% smaller than in the measured structure from which it began. The calculation leaves out thermal and zero-point expansion."]}, "run_times": {"this_property": ["HSE06 single point with band energies (76 atoms, 12 k-points, bands at 7 k-points): 28 s on 32 vCPUs (Intel Xeon).", "r²SCAN+rVV10 single point with independent-particle optics (76 atoms, 36 k-points, 251 bands, k·p interpolation between the k-points): 41 s on 16 vCPUs (AMD EPYC).", "r²SCAN+rVV10 single point with independent-particle optics (76 atoms, 36 k-points, 1 k-point for the optics, 107 empty bands): 24 s on 16 vCPUs (AMD EPYC).", "Together these used 32 vCPU-minutes."]}}